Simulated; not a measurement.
{"material": "amorphous SiO₂/largely crystalline HfO₂ with an oxide layer of 75% Gd and 25% Zr", "family": "dipole layers between amorphous silica and largely crystalline hafnia", "design": {"dopant": "Zr", "codopant": "Gd", "share": 75}, "added_cations_1e14_per_cm2": {"Gd": 5.44, "Zr": 1.81}, "method": "Learned potentials made this structure. NEP89 quenched the two films, and PET-MAD relaxed them, and then, with every mass set to 25 u, melted the middle of the stack at 5000 K, held it at 3200 K for 4.5 ps, cooled it to 1400 K in 9 ps and then to 100 K, and relaxed it. r²SCAN in VASP at 420 eV (PAW, Γ point, dipole correction) then relaxed it for up to 12 steps, towards 0.12 eV/Å. Atoms tagged 0 stayed where the potentials put them, and those tagged 2 moved as one body. A threshold shift is the vacuum step of a blank, which is the same stack with a layer of HfO₂, less this stack's. The learned potential is poor for open 4f shells, so it melted Y in place of Gd, and only the DFT relaxation tells the two apart. There Gd is trivalent, with its 4f electrons held in the core, so their levels are left out of the gap. Our DFT code has no PAW file of Eu, Gd or Yb with 4f in the core, so VASP calculated these cells. The undoped ones are our DFT code's.", "check_against_measurements": "This method missed its check: for six elements, differences between mean shifts were 0.32 V off, where 0.25 was allowed and predicting no change gives 0.44. That supports a large change's direction, and not its size. The other quantities are unchecked. Measured with Gd alone, in other stacks: about −0.35 V from a cap of unknown dose, though +0.11 V without the gate's silicon overlayer (Caraveo-Frescas et al., Applied Physics Letters, 2012). No measured shift was compared for Zr.", "limits": "There is no silicon channel, gate metal or fixed charge, and the layer was put at the interface by hand. The potentials have no explicit long-range electrostatics. PET-MAD's energies favour large dipoles more than r²SCAN's do, so it probably exaggerates differences between layers. The slab's free faces can set its gap. The melt's height is fixed by an assumed volume for each oxide, which the added thickness mostly repeats.", "note": "This is one small glass. Its step scatters from glass to glass by 0.6 to 1.2 V, depending on the layer, so only the mean of many is a prediction. A state's shares are of its weight inside VASP's PAW spheres, and another division would give other shares.", "zero_of_the_shifts": "The blank only adds HfO₂ to HfO₂, which should shift nothing, yet its vacuum step lies 0.26 ± 0.05 V from that of the stack with no layer, for an unknown cause. So the zero of these shifts is unsure by about that much, and those from the blank were mostly more negative than the measured ones. This layer's mean shift is negative from the blank and positive from the stack with no layer, so the calculation doesn't show which way it moves a threshold.", "threshold_shift_of_all_cells_V": {"mean": -0.244, "standard_error": 0.07, "cells": 128, "mean_from_the_stack_with_no_layer": 0.021}, "r2SCAN": {"vacuum_step_hafnia_less_silica_eV": -1.81, "slab_gap_eV": 4.226, "highest_filled_state_shares": {"O": 0.96, "Si": 0.0, "Hf": 0.01, "Gd": 0.03, "Zr": 0.01}, "lowest_empty_state_shares": {"O": 0.14, "Si": 0.0, "Hf": 0.86, "Gd": 0.0, "Zr": 0.0}, "threshold_shift_V": 0.428, "largest_force_left_eV_per_angstrom": 0.094, "dopants": {"Gd": {"effective_coordination_number": 5.1, "oxygen_bond_angstrom": 2.292, "share_of_its_oxygens_on_Si": 0.52, "share_of_its_oxygens_on_Hf": 0.48}, "Zr": {"effective_coordination_number": 4.27, "oxygen_bond_angstrom": 2.025, "share_of_its_oxygens_on_Si": 0.25, "share_of_its_oxygens_on_Hf": 0.62}}, "Si_O_Si_bridges": 39, "oxygens_on_one_Si": 18, "O_O_bonds": 0}, "structure_from_the_learned_potentials": {"cell_angstrom": [10.5, 10.5, 29.0], "elements": "O O O O O O O O Si O Si O O O Si O Si O O Si O Si O O Si Si Si O O O Si O O O Si O Si O O O Si O O O O O O O O Si Si Si Si O Si O O O O Si O O Si O Si O Si O O O Si Si Hf O O Hf Hf O O O O Hf O O O O O Hf O Hf O O O O Hf O O Hf O Hf O Hf O O O O O O Hf O O O O Hf Hf Hf O Hf O O Hf O O O Hf O Hf O O O Hf Hf O O Hf O Hf O O O Hf O Hf O O O O O Gd Zr O O Gd Gd Zr O O Gd Gd Gd O O O O O", "tags": "001010101101101100101000000111100101010101101000101000101111001110101011212122221212212111121121211212122211222212112122112122122122112111121211111111111111111111111", "positions_angstrom": [[5.346, 7.885, 5.346], [6.791, 5.822, 5.747], [7.838, 9.59, 10.335], [0.037, 2.566, 6.562], [5.172, 1.138, 16.177], [3.437, 4.273, 7.981], [7.788, 6.926, 11.484], [1.665, 0.792, 5.594], [5.654, 8.936, 13.832], [7.298, 1.622, 10.358], [1.586, 2.216, 6.356], [8.916, 7.3, 15.53], [1.442, 9.483, 10.15], [2.336, 8.826, 7.092], [8.091, 0.531, 9.466], [1.619, 3.8, 9.404], [7.77, 0.373, 6.195], [4.191, 5.452, 5.723], [7.249, 4.94, 9.726], [1.474, 7.513, 7.569], [6.736, 2.45, 14.28], [8.383, 5.905, 6.016], [7.542, 0.557, 7.79], [5.347, 9.317, 7.543], [9.937, 8.491, 5.806], [5.214, 8.133, 8.657], [2.143, 9.734, 5.731], [1.35, 5.426, 11.326], [6.464, 7.998, 14.912], [3.783, 8.404, 9.363], [0.482, 0.235, 10.63], [5.153, 6.782, 7.742], [8.458, 3.424, 7.882], [4.124, 2.156, 12.361], [2.932, 2.97, 8.796], [6.052, 8.626, 12.281], [5.375, 6.476, 6.145], [10.157, 10.342, 11.956], [8.534, 5.994, 7.641], [2.997, 7.851, 11.757], [9.028, 3.075, 6.384], [7.643, 0.773, 16.074], [9.867, 5.051, 9.666], [8.937, 9.77, 5.896], [10.162, 5.681, 17.002], [9.098, 7.178, 5.27], [3.725, 9.862, 5.29], [1.899, 6.135, 6.789], [9.781, 0.641, 9.549], [8.52, 4.809, 8.752], [7.067, 8.35, 11.032], [2.922, 4.879, 6.55], [5.168, 9.394, 5.914], [10.449, 7.977, 7.261], [10.228, 9.316, 13.215], [0.84, 8.941, 5.027], [6.246, 7.781, 9.781], [8.02, 4.434, 12.183], [3.718, 10.35, 11.123], [0.998, 5.269, 9.753], [6.382, 10.398, 5.481], [2.355, 1.893, 7.743], [2.95, 8.981, 10.632], [3.855, 2.258, 9.875], [6.355, 1.09, 15.071], [8.192, 1.866, 5.687], [3.28, 1.413, 11.206], [2.261, 3.598, 5.758], [1.414, 6.723, 9.054], [8.988, 4.465, 5.532], [9.09, 5.752, 15.777], [7.094, 5.422, 11.293], [4.051, 2.436, 23.548], [6.887, 9.291, 17.617], [2.762, 4.189, 23.918], [5.731, 7.948, 18.678], [1.385, 4.188, 22.448], [0.263, 9.438, 22.151], [8.043, 5.931, 21.957], [8.037, 9.433, 21.957], [4.912, 4.337, 16.729], [4.047, 9.436, 23.548], [9.377, 4.258, 19.34], [5.516, 5.937, 22.15], [5.201, 7.686, 23.969], [6.918, 4.177, 20.299], [2.789, 9.436, 21.965], [5.761, 4.058, 18.543], [4.232, 5.88, 14.553], [0.556, 4.119, 18.085], [10.093, 2.67, 17.045], [8.007, 7.684, 23.909], [6.833, 0.972, 20.046], [1.797, 5.97, 18.187], [1.384, 7.689, 22.45], [1.597, 7.658, 20.308], [2.756, 0.686, 23.919], [2.932, 9.303, 19.872], [9.508, 7.185, 19.179], [4.053, 5.936, 23.546], [4.106, 7.514, 19.823], [6.636, 4.187, 22.443], [6.626, 5.972, 18.323], [10.448, 7.688, 23.973], [5.203, 4.186, 23.97], [2.759, 7.689, 23.921], [4.576, 2.162, 18.582], [1.628, 4.158, 20.238], [9.296, 9.436, 23.54], [2.793, 5.94, 21.964], [0.265, 2.438, 22.152], [5.512, 9.438, 22.153], [4.158, 4.419, 19.722], [9.298, 2.437, 23.541], [6.117, 0.67, 18.194], [2.444, 9.383, 15.266], [5.199, 0.687, 23.972], [3.018, 2.573, 19.913], [8.006, 0.689, 23.905], [10.446, 0.687, 23.969], [0.482, 7.679, 17.987], [1.701, 9.283, 18.334], [8.009, 4.189, 23.918], [6.191, 10.464, 13.959], [6.629, 0.688, 22.44], [8.039, 2.445, 21.957], [8.302, 9.142, 15.937], [0.268, 5.939, 22.157], [10.45, 4.185, 23.971], [2.203, 0.703, 20.235], [1.382, 0.688, 22.448], [9.297, 5.935, 23.543], [9.766, 1.241, 19.501], [1.912, 2.504, 18.273], [6.632, 7.688, 22.439], [1.679, 7.729, 16.127], [2.817, 5.974, 19.908], [7.604, 5.076, 16.079], [9.887, 9.304, 17.143], [2.791, 2.434, 21.966], [8.132, 5.985, 19.84], [5.513, 2.438, 22.152], [8.342, 2.436, 19.847], [6.853, 7.561, 20.309], [4.098, 8.952, 14.26], [9.575, 4.717, 14.634], [9.083, 9.8, 14.268], [1.62, 1.4, 11.029], [0.526, 0.676, 17.888], [5.718, 6.11, 15.879], [1.656, 5.796, 13.882], [7.193, 2.628, 18.011], [3.377, 2.452, 16.555], [6.293, 2.714, 11.968], [2.438, 5.873, 15.627], [5.55, 5.076, 11.719], [4.691, 9.841, 18.911], [10.09, 5.716, 12.674], [3.315, 5.914, 12.372], [8.39, 2.981, 15.821], [4.657, 7.215, 17.063], [10.088, 7.783, 12.812], [2.237, 0.602, 16.206], [1.182, 9.619, 13.891], [1.948, 4.099, 16.285]]}, "structure_after_r2SCAN": {"cell_angstrom": [10.5, 10.5, 29.0], "elements": "O O O O O O O O Si O Si O O O Si O Si O O Si O Si O O Si Si Si O O O Si O O O Si O Si O O O Si O O O O O O O O Si Si Si Si O Si O O O O Si O O Si O Si O Si O O O Si Si Hf O O Hf Hf O O O O Hf O O O O O Hf O Hf O O O O Hf O O Hf O Hf O Hf O O O O O O Hf O O O O Hf Hf Hf O Hf O O Hf O O O Hf O Hf O O O Hf Hf O O Hf O Hf O O O Hf O Hf O O O O O Gd Zr O O Gd Gd Zr O O Gd Gd Gd O O O O O", "tags": "001010101101101100101000000111100101010101101000101000101111001110101011212122221212212111121121211212122211222212112122112122122122112111121211111111111111111111111", "positions_angstrom": [[5.346, 7.885, 5.346], [6.791, 5.822, 5.747], [8.029, 9.609, 10.215], [0.037, 2.566, 6.562], [5.402, 1.281, 16.093], [3.437, 4.273, 7.981], [7.911, 6.973, 11.386], [1.665, 0.792, 5.594], [5.886, 9.158, 13.728], [7.391, 1.635, 10.327], [1.586, 2.216, 6.356], [9.169, 7.596, 15.364], [1.48, 9.598, 10.104], [2.336, 8.826, 7.092], [8.183, 0.577, 9.394], [1.598, 3.796, 9.368], [7.77, 0.373, 6.195], [4.191, 5.452, 5.723], [7.244, 4.933, 9.723], [1.474, 7.513, 7.569], [6.848, 2.68, 14.204], [8.383, 5.905, 6.016], [7.542, 0.557, 7.79], [5.347, 9.317, 7.543], [9.937, 8.491, 5.806], [5.214, 8.133, 8.657], [2.143, 9.734, 5.731], [1.418, 5.464, 11.277], [6.693, 8.236, 14.815], [3.789, 8.391, 9.374], [0.547, 0.398, 10.508], [5.153, 6.782, 7.742], [8.458, 3.424, 7.882], [4.162, 2.225, 12.36], [2.932, 2.97, 8.796], [6.266, 8.773, 12.2], [5.375, 6.476, 6.145], [10.183, 10.643, 11.842], [8.534, 5.994, 7.641], [2.992, 8.018, 11.78], [9.028, 3.075, 6.384], [7.872, 1.017, 15.962], [9.869, 5.066, 9.669], [8.937, 9.77, 5.896], [10.502, 5.986, 16.783], [9.098, 7.178, 5.27], [3.725, 9.862, 5.29], [1.899, 6.135, 6.789], [9.868, 0.759, 9.4], [8.52, 4.809, 8.752], [7.222, 8.421, 10.933], [2.922, 4.879, 6.55], [5.168, 9.394, 5.914], [10.449, 7.977, 7.261], [10.357, 9.612, 13.081], [0.84, 8.941, 5.027], [6.302, 7.861, 9.75], [8.041, 4.513, 12.168], [3.793, 10.441, 11.038], [1.011, 5.27, 9.723], [6.382, 10.398, 5.481], [2.355, 1.893, 7.743], [2.977, 9.086, 10.6], [3.936, 2.346, 9.856], [6.57, 1.289, 14.977], [8.192, 1.866, 5.687], [3.354, 1.495, 11.173], [2.261, 3.598, 5.758], [1.409, 6.738, 9.05], [8.988, 4.465, 5.532], [9.344, 6.053, 15.637], [7.131, 5.498, 11.267], [4.452, 2.743, 23.351], [7.189, 9.557, 17.508], [3.164, 4.496, 23.721], [6.036, 8.219, 18.547], [1.787, 4.495, 22.252], [0.665, 9.745, 21.955], [8.445, 6.238, 21.761], [8.439, 9.74, 21.76], [5.261, 4.554, 16.578], [4.449, 9.743, 23.352], [9.671, 4.56, 19.134], [5.918, 6.244, 21.954], [5.603, 7.993, 23.772], [7.25, 4.458, 20.13], [3.191, 9.743, 21.769], [6.069, 4.332, 18.39], [4.346, 6.122, 14.488], [0.847, 4.404, 17.892], [10.355, 2.98, 16.883], [8.409, 7.992, 23.713], [7.184, 1.259, 19.891], [2.111, 6.283, 17.984], [1.786, 7.996, 22.253], [1.934, 7.956, 20.126], [3.158, 0.993, 23.723], [3.266, 9.611, 19.694], [9.829, 7.428, 18.99], [4.455, 6.243, 23.349], [4.417, 7.814, 19.67], [7.038, 4.494, 22.246], [6.912, 6.249, 18.203], [10.85, 7.996, 23.776], [5.605, 4.494, 23.774], [3.161, 7.996, 23.725], [4.894, 2.446, 18.454], [1.962, 4.481, 20.064], [9.698, 9.743, 23.344], [3.195, 6.247, 21.768], [0.667, 2.745, 21.955], [5.914, 9.745, 21.956], [4.453, 4.732, 19.511], [9.7, 2.744, 23.345], [6.42, 0.94, 18.063], [2.638, 9.697, 15.011], [5.601, 0.994, 23.776], [3.329, 2.884, 19.72], [8.408, 0.996, 23.709], [10.848, 0.994, 23.773], [0.8, 8.004, 17.85], [2.011, 9.593, 18.186], [8.411, 4.496, 23.722], [6.433, 10.692, 13.819], [7.031, 0.995, 22.244], [8.441, 2.752, 21.761], [8.554, 9.397, 15.855], [0.67, 6.246, 21.96], [10.852, 4.492, 23.775], [2.544, 1.01, 20.065], [1.784, 0.995, 22.251], [9.699, 6.242, 23.347], [10.116, 1.596, 19.39], [2.213, 2.806, 18.099], [7.034, 7.995, 22.243], [1.906, 8.113, 15.972], [3.127, 6.281, 19.714], [7.859, 5.398, 15.976], [10.137, 9.564, 17.039], [3.193, 2.741, 21.769], [8.444, 6.268, 19.659], [5.915, 2.745, 21.956], [8.658, 2.75, 19.668], [7.206, 7.86, 20.138], [4.33, 9.2, 14.144], [9.756, 4.993, 14.48], [9.32, 10.129, 14.224], [1.71, 1.522, 10.933], [0.785, 0.967, 17.717], [5.918, 6.366, 15.737], [1.717, 6.11, 13.79], [7.489, 2.9, 17.858], [3.649, 2.73, 16.344], [6.376, 2.771, 11.895], [2.541, 6.192, 15.502], [5.584, 5.238, 11.695], [5.016, 10.131, 18.783], [10.124, 5.994, 12.505], [3.404, 6.05, 12.283], [8.616, 3.276, 15.637], [4.952, 7.487, 16.966], [10.122, 8.099, 12.651], [2.449, 0.893, 15.968], [1.375, 9.89, 13.628], [2.183, 4.369, 16.129]]}, "run_times": ["melt and quench of 2 cells with the learned potential PET-MAD, 64 runs (165 atoms): 2,067 to 12,737 s each on 4 vCPUs (AMD EPYC, Intel Xeon).", "r²SCAN relaxation in VASP, 128 runs (165 atoms): 1,001 to 4,158 s each on 16 vCPUs (AMD EPYC, Intel Xeon).", "HSE06 single point in VASP, 4 runs (165 atoms): 1,374 to 1,859 s each on 16 vCPUs (AMD EPYC, Intel Xeon)."]}